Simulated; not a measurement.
{"formula": "Rh4Zn", "space_group": "I4/m", "property": "orbital make-up of the electronic states", "method": {"name": "r²SCAN, with Löwdin's projections of the states", "program": "our DFT code", "known_error": "In our tests on 61 crystals, our DFT code and VASP agreed within 0.05 eV on a centre and 1 point on a share nine times in ten, but another choice of orbitals often changes a share by 10 to 60% of itself, and typically moves a centre by 0.1 eV, or by 0.3 for an early metal's d and 0.7 for a metal's p."}, "notes": ["Our DFT code projects the states on free atoms' orbitals, made orthogonal by Löwdin's method, and our own script averages over energy, so counts and shares are approximate.", "A shell's centre is the mean energy of the middle 80% of its filled states, over all its element's atoms, and its marks are the means around their 10% and 90% points. Its count includes its share of the bonds, so a formally empty shell has one too.", "In our tests against measurement (in arXiv:1505.05245 and arXiv:2007.11150), r²SCAN put the d states of Zn and Cd 1.6 to 3.2 eV too high.", "Energies are from the Fermi level, and states are counted down to −12 eV, or −17 for Zn 3d. A shell may have gaps between its marks, so its centre is a mean and needn't be a level. Weight in a distant band can pull a mark far out, and the centre too.", "Densities of states are of both spins, and are converged to about 5%, except beside narrow peaks and in dips. Those at the Fermi level are averaged over about 0.1 eV, so beside a steep edge they take in its tail.", "The rest of the states lies in shells that aren't named, such as most elements' outer s, or in no orbital, as between the atoms. Most metals' empty p shells aren't projected on, so their neighbours' counts and shares take in part of that weight."], "values": {"filled_shells": {"Rh 4d": {"electrons_per_atom": 8.3, "centre_eV": -2.85, "lower_mark_eV": -5.2, "upper_mark_eV": -0.6}, "Zn 3d": {"electrons_per_atom": 10.0, "centre_eV": -7.12, "lower_mark_eV": -7.3, "upper_mark_eV": -6.1}}, "states_at_the_fermi_level_per_eV_per_atom": 0.91, "mean_states_per_eV_per_atom_in_ranges_from_the_fermi_level": {"−1.5 to 0 eV": 1.22, "−0.3 to 0 eV": 0.87, "0 to 0.3 eV": 1.12, "0 to 1.5 eV": 0.76}, "shares_at_the_fermi_level_percent": {"Rh 4d": 92, "Zn 3d": 1, "the rest": 7}, "states_at_the_fermi_level_per_eV_per_atom_of_its_element": {"Rh 4d": 1.05, "Zn 3d": 0.025}}, "structure": {"cell": {"a": 5.992, "c": 3.8}, "sites": [["Rh", "8h", 0.1975, 0.3978, 0], ["Zn", "2a", 0, 0, 0]], "relaxed_in": "r²SCAN", "starting_structure": "a calculated one from the Alexandria database"}, "ground_state": {"method": "r²SCAN", "program": "our DFT code", "energy_above_hull_meV_per_atom": 29, "magnetic_order": "none"}, "notes_on_the_results": {"notes": ["Within 1.5 eV of the Fermi level the density of states, per eV and atom and averaged over about 0.1 eV, is highest (1.59) at −0.95 eV. Within 1.5 eV of the Fermi level it is lowest (0.31) at +1.10 eV."]}, "run_times": {"this_property": ["Our DFT code, r²SCAN single point with density of states (5 atoms, 11×11×11 k-mesh, 20×20×20 k-mesh for the density of states): 17 s on 16 vCPUs (AMD EPYC)."]}}